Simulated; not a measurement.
{"formula": "Ba3RuO7", "space_group": "P4/mbm", "property": "lattice thermal conductivity", "of": {"temperature_K": 300}, "method": {"name": "harmonic phonons by finite displacements in r²SCAN", "program": "Our DFT code for the forces and phonopy 4.13 for the interpolation, with our own scripts for the force constants and sums", "known_error": "In our tests of r²SCAN, 11 of 136 crystals with a measured structure had an imaginary mode, and in 7 crystals whose lowest mode was at 20i to 73i cm⁻¹, VASP's lay within 9 cm⁻¹ of it."}, "notes": ["The electrons are smeared by 0.15 eV, which weakens any anomaly that comes from the Fermi surface.", "In a metal an imaginary mode can depend on the functional: in our test on a compound without moments, one of about 70i cm⁻¹ in r²SCAN was a real 75 in PBEsol.", "The k-points can move a metal's low modes far: in our tests a denser mesh raised one by half in one metal, and made a large imaginary one real in another."], "caution": "Some of these results are doubtful; see the notes after them.", "structure": {"cell": {"a": 7.775, "c": 5.684}, "sites": [["Ba", "2a", 0, 0, 0], ["Ba", "4h", 0.1816, 0.6816, 0.5], ["Ru", "2d", 0, 0.5, 0], ["O", "2b", 0, 0, 0.5], ["O", "4g", 0.1685, 0.6685, 0], ["O", "8k", 0.3821, 0.8821, 0.233]], "relaxed_in": "r²SCAN", "starting_structure": "a calculated one from the Alexandria database"}, "values": {"conductivity_W_per_m_K": null}, "ground_state": {"method": "r²SCAN", "program": "our DFT code", "energy_above_hull_meV_per_atom": 136, "magnetic_order": "none"}, "notes_on_the_results": {"notes": ["No conductivity was calculated, since the Boltzmann equation needs every phonon to be real.", "The imaginary modes weren't calculated again with more k-points, although too few can make one where the bands are steep.", "There are imaginary modes at 6 of the 6 wavevectors that were calculated. The lowest calculated mode is 117i cm⁻¹ at Γ. It has 91% of its kinetic energy on O, and moves the atoms mostly perpendicular to c. O moves furthest. So the crystal, as calculated, would distort at 0 K, unless zero-point motion prevents it. Heat can make such a structure stable, which harmonic phonons can't show.", "The remaining notes are on the crystal's structure and ground state.", "The ground state's bands, in r²SCAN, touch or overlap only slightly, and that functional can close a real gap."]}, "run_times": {"this_property": ["Our DFT code, r²SCAN single point (22 atoms, 128 k-points): 32 s on 4 vCPUs (AMD EPYC).", "Our DFT code, r²SCAN single point, 52 runs: from 26 s (22 atoms, 128 k-points) to 2.4 min (44 atoms, 4×4×4 k-mesh) on 16 vCPUs, summing to 53 min.", "phonopy, phonon spectrum and thermal properties from given force constants (22 atoms): 2 s on 4 vCPUs (Intel Xeon).", "phonopy, phonon density of states from given force constants (22 atoms): 1 s on 4 vCPUs (Intel Xeon).", "Together these used 14 vCPU-hours."]}}